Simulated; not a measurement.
{"formula": "C12H12Cl3N2Sb", "space_group": "P-1", "property": "relaxed structure and formation energy", "method": {"name": "r²SCAN+rVV10", "program": "dft", "known_error": "On molecular and organic crystals with hydrogen in our tests, none with a Hubbard U, it put 14 formation energies 0.1 eV per atom below their measured enthalpies, and made volumes 5% too small, on average. Its competing phases and elements may have used any of our builds. Put on one zero, their energies agreed within 0.13 meV per atom in nine of ten, but about one magnetic run in fifty ended in another state."}, "notes": ["The values with spin–orbit coupling rest on a further run, with no atom moved. All the others leave it out.", "The hull is built from a list of measured and predicted phases of these elements, in the same method. Most of those were relaxed by a learned potential and then loosely by DFT, which in a few left the potential's cell as it was.", "The formation energy leaves out zero-point energy, which matters with so much hydrogen.", "An organic compound can lie far above the hull and still keep, since its bonds change only over high barriers.", "The groups are judged by their atoms' distances, and leave out bonds to metals.", "A label such as N1 counts that element's sites, in the structure's order.", "Our list of phases has no other structure of this formula, so none was compared.", "The gap in r²SCAN+rVV10 is typically 20 to 30% too narrow, by our tests."], "structure": {"cell": {"a": 8.856, "b": 9.083, "c": 9.607, "alpha": 73.62, "beta": 74.04, "gamma": 76.96}, "sites": [["N", "2i", 0.0823, 0.0746, 0.2368], ["N", "2i", 0.2882, 0.2445, 0.7533], ["H", "2i", 0.0619, 0.4329, 0.2785], ["H", "2i", 0.1062, 0.7656, 0.6884], ["H", "2i", 0.1089, 0.3698, 0.8829], ["H", "2i", 0.2665, 0.5769, 0.8512], ["H", "2i", 0.2832, 0.9257, 0.1628], ["H", "2i", 0.3218, 0.419, 0.4012], ["H", "2i", 0.3186, 0.5247, 0.1294], ["H", "2i", 0.3454, 0.6735, 0.4157], ["H", "2i", 0.4685, 0.1125, 0.123], ["H", "2i", 0.4985, 0.2904, 0.3492], ["H", "2i", 0.4799, 0.1322, 0.624], ["H", "2i", 0.4903, 0.3859, 0.0854], ["C", "2i", 0.0212, 0.2132, 0.2689], ["C", "2i", 0.1153, 0.3229, 0.2491], ["C", "2i", 0.2305, 0.3655, 0.8167], ["C", "2i", 0.2401, 0.0395, 0.1868], ["C", "2i", 0.2788, 0.2903, 0.1937], ["C", "2i", 0.3184, 0.4802, 0.7987], ["C", "2i", 0.3414, 0.1439, 0.1643], ["C", "2i", 0.3821, 0.4086, 0.1692], ["C", "2i", 0.429, 0.4046, 0.3135], ["C", "2i", 0.438, 0.2319, 0.6732], ["C", "2i", 0.4661, 0.6584, 0.3496], ["C", "2i", 0.4737, 0.471, 0.7115], ["Sb", "2i", 0.0836, 0.0838, 0.783], ["Cl", "2i", 0.0477, 0.6914, 0.3826], ["Cl", "2i", 0.22, 0.814, 0.9548], ["Cl", "2i", 0.2635, 1.0027, 0.5698]], "relaxed_in": "r²SCAN+rVV10", "before_relaxation": {"source": "a measured one from the Crystallography Open Database", "space_group": "P-1", "cell": {"a": 8.92, "b": 9.039, "c": 9.896, "alpha": 73.33, "beta": 72.26, "gamma": 76.84}, "sites": [["N", "2i", 0.0844, 0.0702, 0.2337], ["N", "2i", 0.2869, 0.2513, 0.7478], ["H", "2i", 0.0738, 0.4159, 0.2713], ["H", "2i", 0.0882, 0.7638, 0.6973], ["H", "2i", 0.1254, 0.3802, 0.8718], ["H", "2i", 0.2766, 0.5694, 0.8424], ["H", "2i", 0.2843, 0.9373, 0.1619], ["H", "2i", 0.3208, 0.4231, 0.3855], ["H", "2i", 0.3366, 0.5065, 0.1309], ["H", "2i", 0.3564, 0.6649, 0.4093], ["H", "2i", 0.4561, 0.1069, 0.1327], ["H", "2i", 0.4786, 0.2985, 0.3523], ["H", "2i", 0.4803, 0.1536, 0.6235], ["H", "2i", 0.4904, 0.3771, 0.1009], ["C", "2i", 0.0236, 0.2109, 0.2661], ["C", "2i", 0.1197, 0.318, 0.2473], ["C", "2i", 0.2316, 0.372, 0.8122], ["C", "2i", 0.2413, 0.0362, 0.1846], ["C", "2i", 0.2836, 0.2843, 0.1934], ["C", "2i", 0.3215, 0.4851, 0.796], ["C", "2i", 0.3444, 0.1373, 0.1652], ["C", "2i", 0.3884, 0.401, 0.1723], ["C", "2i", 0.4226, 0.4024, 0.3127], ["C", "2i", 0.4382, 0.2396, 0.6681], ["C", "2i", 0.4634, 0.6524, 0.3522], ["C", "2i", 0.4764, 0.4744, 0.7122], ["Sb", "2i", 0.0832, 0.0856, 0.7805], ["Cl", "2i", 0.0368, 0.6972, 0.3831], ["Cl", "2i", 0.1983, 0.8078, 0.9712], ["Cl", "2i", 0.2712, 0.9946, 0.5786]]}}, "values": {"formation_energy_eV_per_atom": -0.184, "energy_above_hull_meV_per_atom": 190, "cohesive_energy_eV_per_atom": 4.75, "band_gap_eV": 2.88, "gap_is_direct": true, "least_direct_gap_eV": 2.88, "density_g_per_cm3": 1.95, "volume_Å3_per_atom": 11.73, "magnetic_order": "none", "formation_energy_with_spin_orbit_eV_per_atom": -0.183, "band_gap_with_spin_orbit_eV": 2.87, "least_direct_gap_with_spin_orbit_eV": 2.87, "covalent_groups_of_non_metals_per_formula_unit": {"C12H12N2": 1}, "dimensions_of_bonding": 1, "is_polar": false, "nearest_neighbours_Å": {"H–C": 1.08, "N–C": 1.34, "C–C": 1.38, "N–Sb": 2.35, "Sb–Cl": 2.41, "H–Cl": 2.53}, "neighbours": {"N1 and N2": "2 C at 1.34 Å (119° apart) and 1 Sb at 2.35 to 2.48 Å", "H1, H2, H3, H4, H5, H6, H7, H8, H9, H10, H11 and H12": "1 C at 1.08 to 1.10 Å", "C1, C3, C4 and C10": "1 H at 1.08 to 1.09 Å, 1 N at 1.34 Å and 1 C at 1.38 to 1.39 Å (N–C–C 122 to 123°)", "C2, C6, C7 and C11": "1 H at 1.08 to 1.09 Å and 2 C at 1.38 to 1.40 Å (C–C–C 119 to 120°)", "C5 and C12": "3 C at 1.39 to 1.50 Å", "C8 and C9": "2 H at 1.09 to 1.10 Å (108 to 109° apart) and 2 C at 1.49 to 1.54 Å (C–C–C 111 to 112°)", "Sb": "2 N at 2.35 and 2.48 Å and 4 Cl (3 at 2.41 to 2.77 and 1 at 3.30 Å)", "Cl1 and Cl3": "1 Sb at 2.41 to 2.48 Å", "Cl2": "1 H at 2.53 Å (bonded to another atom) and 2 Sb at 2.77 and 3.30 Å (Sb–Cl–Sb 82°)"}, "shortest_distances_of_other_pairs_Å": {"C–Sb": 3.22, "Sb–Sb": 3.99}, "lowest_mixture_of_other_formulas": [{"formula": "NH4Cl", "space_group": "P-43m", "share_of_atoms": 0.4, "formation_energy_eV_per_atom": -0.706, "structure_is_from": "the Materials Project"}, {"formula": "C", "share_of_atoms": 0.367}, {"formula": "CH4", "space_group": "I-43m", "share_of_atoms": 0.167, "formation_energy_eV_per_atom": -0.258, "structure_is_from": "the Materials Project"}, {"formula": "SbCl3", "space_group": "Pnma", "share_of_atoms": 0.044, "formation_energy_eV_per_atom": -1.099, "structure_is_from": "the Materials Project"}, {"formula": "Sb", "share_of_atoms": 0.022}], "energy_above_that_mixture_meV_per_atom": 190}, "measured": ["Measured at 100 K: a = 8.920 Å, b = 9.039 Å, c = 9.896 Å, α = 73.33°, β = 72.26° and γ = 76.84° (Sorg et al., Dalton transactions, 2020; COD 7703796). The relaxed volume is 2.2% smaller. In the measured cell, the relaxed fractional coordinates put every atom within 0.22 Å of its measured place."], "notes_on_the_results": {"notes": ["DFT reaches this structure both by itself and after a learned potential has taken the relaxation's first steps. No distortion of lower symmetry was looked for, except any that an order of spins or orbitals brings, so the crystal may be unstable against one.", "Through its 2 N and 4 Cl, Sb shares an edge with 1 Sb. That count leaves out C.", "The strongest bonds, judged by their lengths, form chains, and the shortest contact between those is H–H at 2.26 Å. Between atoms other than H it is Sb–Cl at 3.30 Å.", "The formation energy is relative to N₂ molecules, H₂ molecules, graphite, rhombohedral Sb and Cl₂ molecules.", "No moments survive from a start with parallel spins.", "The band gap is direct, at the zone-boundary point k = (0.5, 0.5, 0). Here k is in the reciprocal axes of the conventional cell."]}, "run_times": {"relaxation_and_ground_state": ["The learned potential PET-MAD, first guess at the structure, which DFT may not use (60 atoms): 58 s on 4 vCPUs (AMD EPYC).", "r²SCAN+rVV10 single point, 3 runs (60 atoms): from 9 s (12 k-points) to 27 s (18 k-points, spin-polarised) on 16 vCPUs (AMD EPYC), summing to 51 s.", "r²SCAN+rVV10 relaxation, 4 runs (60 atoms): from 13 s (12 k-points, 2 steps) to 52 s (18 k-points, 15 steps) on 16 vCPUs (AMD EPYC), summing to 2.1 min.", "r²SCAN+rVV10 single point with band energies, 3 runs (60 atoms, 12 k-points): from 18 s (bands at 24 k-points) to 24 s (bands at 69 k-points) on 16 vCPUs (AMD EPYC), summing to 63 s.", "r²SCAN+rVV10+SOC single point with band energies (60 atoms, 12 k-points, bands at 13 k-points): 31 s on 16 vCPUs (AMD EPYC).", "Together these used 77 vCPU-minutes."]}}